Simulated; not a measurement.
{"formula": "La6Co3Ge", "space_group": "P2_1/m", "property": "relaxed structure and formation energy", "method": {"name": "r²SCAN", "program": "dft", "known_error": "On alloys and other crystals with few anions or none in our tests, it missed measured formation enthalpies by 0.05 eV per atom and volumes by 1.5% on average. Its competing phases and elements may have used any of our builds. Put on one zero, their energies agreed within 0.13 meV per atom in nine of ten, but about one magnetic run in fifty ended in another state."}, "notes": ["A learned potential took the relaxation's first steps, and DFT finished it. No distortion of lower symmetry was looked for, except any that an order of spins or orbitals brings, so the crystal may be unstable against one.", "The hull is built from a list of measured and predicted phases of these elements, in the same method. Most of those were relaxed by a learned potential and then loosely by DFT, which in a few left the potential's cell as it was.", "In our tests the cohesive energies of 22 transition metals missed by 0.4 eV per atom on average, and a compound carries its elements' errors in proportion.", "The states at the Fermi level are averaged over about 0.1 eV.", "A label such as La1 counts that element's sites, in the structure's order.", "The formation energy is relative to double hcp La, ferromagnetic fcc Co (lower in r²SCAN than its usual form) and diamond Ge.", "Our list of phases has no other structure of this formula, so none was compared.", "r²SCAN puts the magnetic metals Cr, Fe and Co too low in energy beside many of their compounds, so one that has been made can seem unstable, most of all where that element is among its competing phases. In our tests, the formation energies of CoSb, Co₂P, Zr₂Co, HfCo₂, FeGe, FeSi and Cr₃Si lay about 0.1 to 0.2 eV per atom above measured ones, but those of Pt's alloys with Cr or Fe (CrPt₃, FePt, FePt₃ and Fe₃Pt) lay about as far below."], "values": {"formation_energy_eV_per_atom": -0.127, "energy_above_hull_meV_per_atom": 154, "cohesive_energy_eV_per_atom": 4.29, "band_gap_eV": 0.0, "states_at_fermi_level_per_eV_per_atom": 0.54, "unenhanced_sommerfeld_coefficient_mJ_per_K2_per_mol_of_atoms": 1.28, "density_g_per_cm3": 6.6, "volume_Å3_per_atom": 27.23, "magnetic_order": "none", "dimensions_of_bonding": 3, "is_polar": false, "nearest_neighbours_Å": {"La–Co": 2.57, "La–Ge": 3.08}, "neighbours": {"La1": "4 Co (2 at 2.59, 1 at 2.86 and 1 at 3.25 Å) and 6 La at 3.52 to 3.74 Å", "La2": "4 Co (2 at 2.60, 1 at 2.94 and 1 at 3.12 Å, the nearest two 105° apart) and 5 La (1 at 3.63, 2 at 3.79 and 2 at 3.88 Å)", "La3": "2 Co at 2.94 Å, 3 Ge (2 at 3.08 and 1 at 3.28 Å) and 10 La at 3.58 to 4.24 Å", "La4": "3 Co (1 at 2.80 and 2 at 2.96 Å), 2 Ge at 3.23 Å and 6 La at 3.47 to 3.96 Å", "La5": "3 Co (2 at 2.57 and 1 at 3.15 Å, the nearest two 107° apart), 1 Ge at 3.60 Å and 8 La at 3.64 to 3.94 Å", "La6": "3 Co (2 at 2.93 and 1 at 3.05 Å), 2 Ge at 3.20 Å and 6 La at 3.47 to 3.95 Å", "Co1": "6 La at 2.60 to 3.12 Å [octahedron, uneven bonds, angles 79 to 107°]", "Co2": "6 La at 2.57 to 2.96 Å [octahedron, uneven bonds, angles 82 to 107°]", "Co3": "7 La (2 at 2.59 and 5 at 2.94 to 3.25 Å, the nearest two 106° apart)", "Ge": "8 La at 3.08 to 3.60 Å"}, "lowest_mixture_of_other_formulas": [{"formula": "LaCo", "space_group": "P6_3/mmc", "share_of_atoms": 0.433, "formation_energy_eV_per_atom": -0.07, "structure_is_from": "our own calculations"}, {"formula": "La5CoGe2", "space_group": "Pnma", "share_of_atoms": 0.4, "formation_energy_eV_per_atom": -0.605, "structure_is_from": "Alexandria"}, {"formula": "La4Co", "space_group": "I4_1/amd", "share_of_atoms": 0.167, "formation_energy_eV_per_atom": -0.05, "structure_is_from": "Alexandria"}], "energy_above_that_mixture_meV_per_atom": 154}, "structure": {"cell": {"a": 11.547, "b": 4.134, "c": 12.051, "beta": 108.79}, "sites": [["La", "2e", 0.0502, 0.25, 0.4066], ["La", "2e", 0.0957, 0.25, 0.9306], ["La", "2e", 0.374, 0.25, 0.5481], ["La", "2e", 0.5843, 0.25, 0.9086], ["La", "2e", 0.7188, 0.25, 0.2265], ["La", "2e", 0.7792, 0.25, 0.7415], ["Co", "2e", 0.0351, 0.25, 0.1652], ["Co", "2e", 0.3409, 0.25, 0.9064], ["Co", "2e", 0.8174, 0.25, 0.5027], ["Ge", "2e", 0.4426, 0.25, 0.3043]], "relaxed_in": "r²SCAN", "before_relaxation": {"source": "a calculated one from the Alexandria database", "space_group": "P2_1/m", "cell": {"a": 11.613, "b": 4.169, "c": 11.986, "beta": 109.02}, "sites": [["La", "2e", 0.0414, 0.25, 0.3974], ["La", "2e", 0.1044, 0.25, 0.9376], ["La", "2e", 0.3736, 0.25, 0.5406], ["La", "2e", 0.5805, 0.25, 0.9099], ["La", "2e", 0.7101, 0.25, 0.2367], ["La", "2e", 0.778, 0.25, 0.7417], ["Co", "2e", 0.046, 0.25, 0.164], ["Co", "2e", 0.3433, 0.25, 0.9094], ["Co", "2e", 0.814, 0.25, 0.5033], ["Ge", "2e", 0.4471, 0.25, 0.3023]]}}, "notes_on_the_results": {"notes": ["No lower state came from starting with parallel or opposed spins."]}, "run_times": {"relaxation_and_ground_state": ["The learned potential PET-OMat, first guess at the structure, which DFT may not use (20 atoms): 13 s on 4 vCPUs (AMD EPYC).", "r²SCAN single point (20 atoms, 18 k-points, spin-polarised): 1.8 min on 4 vCPUs (Intel Xeon).", "r²SCAN single point, 13 runs (20 atoms): from 15 s (90 k-points, light settings) to 67 s (90 k-points, spin-polarised, light settings) on 16 vCPUs, summing to 9.4 min.", "r²SCAN relaxation (20 atoms, 84 k-points, 8 steps): 32 s on 16 vCPUs (AMD EPYC).", "r²SCAN single point with band energies (20 atoms, 90 k-points, bands at 137 k-points): 73 s on 16 vCPUs (Intel Xeon).", "Together these used 3.1 vCPU-hours."]}}